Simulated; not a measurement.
{"formula": "TaNb3Ru2", "space_group": "Cmmm", "property": "orbital make-up of the electronic states", "method": {"name": "r²SCAN, with Löwdin's projections of the states", "program": "our DFT code", "known_error": "In our tests on 61 crystals, our DFT code and VASP agreed within 0.05 eV on a centre and 1 point on a share nine times in ten, but another choice of orbitals often changes a share by 10 to 60% of itself, and typically moves a centre by 0.1 eV, or by 0.3 for an early metal's d and 0.7 for a metal's p."}, "notes": ["Our DFT code projects the states on free atoms' orbitals, made orthogonal by Löwdin's method, and our own script averages over energy, so counts and shares are approximate.", "A shell's centre is the mean energy of the middle 80% of its filled states, over all its element's atoms, and its marks are the means around their 10% and 90% points. Its count includes its share of the bonds, so a formally empty shell has one too.", "Energies are from the Fermi level, and states are counted down to −12 eV, or −17 for Ta 5d and Nb 4d. A shell may have gaps between its marks, so its centre is a mean and needn't be a level. Weight in a distant band can pull a mark far out, and the centre too.", "Densities of states are of both spins, and are converged to about 5%, except beside narrow peaks and in dips. Those at the Fermi level are averaged over about 0.1 eV, so beside a steep edge they take in its tail.", "The rest of the states lies in shells that aren't named, such as most elements' outer s, or in no orbital, as between the atoms. Most metals' empty p shells aren't projected on, so their neighbours' counts and shares take in part of that weight.", "These states are calculated without spin–orbit coupling, which would split Ta 5d."], "structure": {"cell": {"a": 4.526, "b": 13.673, "c": 3.184}, "sites": [["Ta", "2a", 0, 0, 0], ["Nb", "2c", 0.5, 0, 0.5], ["Nb", "4j", 0, 0.1681, 0.5], ["Ru", "4i", 0, 0.3306, 0]], "relaxed_in": "r²SCAN", "starting_structure": "a calculated one from the Alexandria database"}, "values": {"filled_shells": {"Ta 5d": {"electrons_per_atom": 4.1, "centre_eV": -2.18, "lower_mark_eV": -4.4, "upper_mark_eV": -0.6}, "Nb 4d": {"electrons_per_atom": 4.1, "centre_eV": -2.86, "lower_mark_eV": -4.8, "upper_mark_eV": -0.8}, "Ru 4d": {"electrons_per_atom": 7.2, "centre_eV": -3.29, "lower_mark_eV": -4.8, "upper_mark_eV": -1.6}}, "states_at_the_fermi_level_per_eV_per_atom": 0.45, "mean_states_per_eV_per_atom_in_ranges_from_the_fermi_level": {"−1.5 to 0 eV": 0.71, "−0.3 to 0 eV": 0.41, "0 to 0.3 eV": 0.7, "0 to 1.5 eV": 1.24}, "shares_at_the_fermi_level_percent": {"Nb 4d": 46, "Ru 4d": 28, "Ta 5d": 14, "the rest": 12}, "states_at_the_fermi_level_per_eV_per_atom_of_its_element": {"Ta 5d": 0.38, "Nb 4d": 0.41, "Ru 4d": 0.37}}, "ground_state": {"method": "r²SCAN", "program": "our DFT code", "energy_above_hull_meV_per_atom": 62, "magnetic_order": "none"}, "notes_on_the_results": {"notes": ["Within 1.5 eV of the Fermi level the density of states, per eV and atom and averaged over about 0.1 eV, is highest (1.52) at +1.20 eV. Within 1.5 eV of the Fermi level it is lowest (0.41) at −0.20 eV."]}, "run_times": {"this_property": ["Our DFT code, r²SCAN single point with density of states (6 atoms, 704 k-points, 4,725-point k-mesh for the density of states): 20 s on 16 vCPUs (AMD EPYC)."]}}